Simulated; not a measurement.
{"film": "silicon-rich hydrogenated amorphous silicon nitride (SiN:H) with 13% H", "guest": "Li", "charge": "+1", "method": "Plane-wave PAW DFT in our DFT code, at Γ, in fixed periodic cells with one added atom of the guest. Many starts were proposed by a learned potential, and r²SCAN found every structure here, with a cutoff of 330 eV, coarse grids and a held total spin. Energies are single points at those structures, with a free spin and the program's search for lower electronic states, in r²SCAN, r²SCAN+rVV10 and PBEsol at 570 eV, and in HSE06 and DD-PBE0 at 510 eV. (The cutoffs are smooth, and the program's warnings quote their upper ends, 10% higher.) Another method may prefer another site, spin or path than r²SCAN's. DD-PBE0 is PBE0 with 1/ε∞ of exact exchange, here 0.25. A full shell with a wide gap was tested for a magnetic state only in r²SCAN. There is no spin–orbit coupling, and no thermal or zero-point term. A cell's highest filled and lowest empty Kohn–Sham levels are given where they lie at the guest, shifted for its images, which can put them outside the gap.", "cells": "The film is modelled by 5 periodic cells, with no surface, which were chosen from 12 for a low energy and a wide gap. Each was built from chosen groups, with no dangling bond, by Wooten, Winer and Weaire's bond switching on our own rough springs, at a chosen 2.6 g/cm³, so its chemistry is assumed, and a deposited film has more defects. The learned potential PET-MAD-S 1.6 then relaxed each, with or without a brief anneal, and kept whichever of 50 or more local disturbances lowered it, and r²SCAN+rVV10 relaxed it to zero stress. This record uses 2 of them.", "check_against_measurements": "This film and charge haven't been checked. In the method's main check, which it missed, singly charged ions' barriers in SiO₂ and As₂Se₃ were about a quarter too low. Six looser comparisons were from 56% too low to 31% too high, and four disputed or doubtful measurements were missed by factors of 2 to 9.", "known_errors": "Cells' barriers scatter by a median 21% of their mean. A missed chain leaves a barrier too high, and a missed site too low. Searched twice as hard from another seed, 11 barriers under 2.8 eV moved by a mean of 7% (37% at worst). Higher ones are usually too high: 11 moved by a mean of 12% (39% at worst), mostly downwards. The RPA, at r²SCAN's structures, differed from 113 full shells' barriers by a mean of 4%, and VASP's r²SCAN from 14 barriers by 1%. In cells four times as large, 9 barriers at charge +1 moved by a mean of 1.4%, and 3 other saddles weren't found again. Real films have rarer and deeper traps, and other defects, than a few small cells do.", "film_alone": {"atoms_in_a_cell": {"Si": 52, "N": 56, "H": 16}, "density_g_per_cm3": 2.63, "r²SCAN_permittivity_at_Γ_as_a_median_of_three_cells": {"static": 7.06, "optical": 4.07}, "gap_at_Γ_eV": {"r²SCAN": 2.62, "r²SCAN+rVV10": 2.59, "PBEsol": 2.21, "HSE06": 3.29, "DD-PBE0": 4.03}, "flaws_summed_over_these_cells": {"Si with 3 bonds": 2}}, "definitions": "A cell's barrier is the highest top on the lowest chain of hops found that takes the guest from its lowest site to a site at least 10 Å away, and counts from the lowest site. The search, in r²SCAN, pulled the guest from the low sites in many directions, ran elastic bands between some of them, converged the saddles that mattered, and relaxed to both sides of each. The other methods were run only at the first site and r²SCAN's one or two highest tops, so they can miss their own highest. It's that atom's own barrier, with no field and no other defect. The charge is the whole cell's, and the barrier has no correction for its images. The film's strain energy is that of its atoms as they stand, with the guest taken away, over the untouched film. Its lasting change compares the last site with the first, each emptied and relaxed. Two of the film's atoms count as bonded up to 0.33 Å over their covalent radii's sum, unless both are Si, Ge, B or P and they share two or more N, O or C neighbours. A bond is listed as broken or made only if their distance also changes by over 0.5 Å, and a metal's contacts with metals, Si or Ge aren't listed.", "this_charge's_mean_energy_over_the_stablest_at_mid-gap_eV": {"r²SCAN": 0.0, "HSE06": 0.0}, "mean_barrier_eV": {"r²SCAN": 1.51, "r²SCAN+rVV10": 1.51, "PBEsol": 1.44, "HSE06": 1.51, "DD-PBE0": 1.52}, "methods_spread_percent_of_r²SCAN's": 5, "methods_agree_on_the_cells'_order": true, "rates": {"about": "log₁₀ of the rate a second of such a move, from each method's mean barrier, with an assumed prefactor of 10¹³ a second, no field, and the film and the charge unchanged. An error of 0.2 eV is 1.5 powers of ten at 400 °C.", "100 °C": {"r²SCAN": -7.4, "r²SCAN+rVV10": -7.4, "PBEsol": -6.4, "HSE06": -7.4, "DD-PBE0": -7.5, "r²SCAN's_slowest_and_fastest_cells": [-11.9, -2.8]}, "400 °C": {"r²SCAN": 1.7, "r²SCAN+rVV10": 1.7, "PBEsol": 2.2, "HSE06": 1.7, "DD-PBE0": 1.6, "r²SCAN's_slowest_and_fastest_cells": [-0.8, 4.2]}}, "by_cell": {"cell 1": {"search": "10 paths that a learned potential proposed, 235 pulls and 12 bands met 73 sites and 31 converged saddles, in 9,493 force calls, of which the last 4,076 gained little or nothing.", "barrier_eV": {"r²SCAN": 1.17, "r²SCAN+rVV10": 1.17, "PBEsol": 1.13, "HSE06": 1.2, "DD-PBE0": 1.21, "RPA on r²SCAN's orbitals, at Γ only, with a screening cutoff of 400 eV": 1.19}, "r²SCAN": {"lowest_site": {"film's_bonds_changed": "none", "neighbours_Å": "H 2.07, N 2.14, N 2.14, N 2.41", "cell's_moment_μB": 0, "film's_strain_energy_eV": 0.29, "atoms_within_3.6_Å_of_the_guest_xyz": "H 1.24 -1.19 -1.15; N -2.06 0.15 -0.55; N -0.33 -0.35 2.09; N 1.04 2.16 0.24; H 1.33 0.96 -2.04; N 2.25 -0.15 1.40; Si 1.17 -1.18 2.25; Si -2.05 1.86 -0.92; Si -0.59 2.83 0.53; Si 2.15 1.59 1.52; Si 1.69 2.27 -1.41; Si 1.02 -2.64 -1.43; Si -0.26 1.23 2.97; N 1.17 -2.69 1.41; N -0.50 -3.16 -0.82; H 3.09 -0.56 1.02; Si -1.69 -1.40 2.47; Si -2.66 -0.81 -1.85; N -1.23 2.36 2.11; Si -3.38 0.23 0.65; N -1.27 2.38 -2.34; Si -0.30 -3.48 0.87"}, "highest_top": {"distance_from_the_lowest_site_Å": 4.7, "film's_bonds_changed_since_then": "none", "neighbours_Å": "H 1.83, N 1.98, N 2.50, Si 2.65", "cell's_moment_μB": 0, "film's_strain_energy_eV": 0.59, "atoms_within_3.6_Å_of_the_guest_xyz": "H -1.39 1.15 0.31; N 0.57 0.63 -1.79; H 0.57 1.63 -1.52; N 2.31 0.94 0.15; N 0.91 0.05 2.44; Si 2.26 -0.26 1.37; H -0.87 -1.72 1.84; Si 2.38 0.45 -1.54; Si -2.66 1.02 -0.46; Si -0.68 -0.58 2.78; Si -0.89 0.61 -2.75; N -2.30 0.10 -1.86; H 0.25 -1.95 -2.44; N 2.36 -1.91 0.87; N -2.13 0.37 2.58; H -0.15 2.55 2.33"}, "hops": [{"top_eV": 0.68, "neighbours_at_the_top_Å": "H 1.68, H 1.90, N 2.03", "next_site_eV": 0.22, "neighbours_there_Å": "N 2.15, N 2.31, N 2.39", "guest_moves_Å": 4.4, "film's_largest_move_Å": 0.6, "lesser_sites_passed": 1}, {"top_eV": 1.17, "neighbours_at_the_top_Å": "H 1.83, N 1.98, N 2.50, Si 2.65", "next_site_eV": 0.27, "neighbours_there_Å": "H 2.15, N 2.19, N 2.23, N 2.31", "guest_moves_Å": 6.3, "film's_largest_move_Å": 1.0, "lesser_sites_passed": 6}, {"top_eV": 0.57, "neighbours_at_the_top_Å": "H 2.08, N 2.10", "next_site_eV": 0.45, "neighbours_there_Å": "N 2.07, H 2.14, N 2.42", "guest_moves_Å": 2.4, "film's_largest_move_Å": 1.0}, {"top_eV": 1.01, "neighbours_at_the_top_Å": "N 2.33, N 2.48, N 2.50, Si 2.69", "next_site_eV": 0.53, "neighbours_there_Å": "N 2.12, H 2.12, N 2.13", "guest_moves_Å": 5.3, "film's_largest_move_Å": 1.1, "lesser_sites_passed": 2}, {"top_eV": 0.75, "neighbours_at_the_top_Å": "H 1.87, N 2.38, N 2.43", "next_site_eV": 0.48, "neighbours_there_Å": "H 1.70, N 2.15, N 2.26", "guest_moves_Å": 3.0, "film's_largest_move_Å": 0.2, "lesser_sites_passed": 1}, {"top_eV": 0.92, "neighbours_at_the_top_Å": "N 2.02, H 2.07, N 2.49, N 2.57, Si 2.77", "next_site_eV": 0.75, "neighbours_there_Å": "N 2.15, N 2.17, N 2.17, Si 2.56, Si 2.76", "guest_moves_Å": 3.8, "film's_largest_move_Å": 0.2}], "film's_bonds_changed_at_the_end": "none", "lasting_change_in_the_film_eV": 0.0}}, "cell 2": {"search": "189 pulls and 15 bands met 25 sites and 10 converged saddles, in 6,469 force calls, of which the last 3,849 gained little or nothing.", "barrier_eV": {"r²SCAN": 1.84, "r²SCAN+rVV10": 1.85, "PBEsol": 1.74, "HSE06": 1.82, "DD-PBE0": 1.83}, "r²SCAN": {"lowest_site": {"film's_bonds_changed": "none", "neighbours_Å": "N 1.97, N 2.00, N 2.04", "cell's_moment_μB": 0, "film's_strain_energy_eV": 0.53, "atoms_within_3.6_Å_of_the_guest_xyz": "N 1.58 1.18 0.01; N -0.65 -0.82 -1.70; N -1.45 0.94 1.08; H 2.27 0.43 0.11; Si -2.22 -0.60 1.60; Si 0.02 -2.41 -1.74; N 1.48 0.57 -2.59; Si 1.81 1.88 -1.55; Si -2.52 1.71 -0.20; Si 1.61 2.18 1.44; Si -0.07 0.15 -3.06; Si -0.67 2.05 2.20; N -0.33 -3.10 -0.19; Si -2.38 -0.92 -1.92; Si -1.97 -2.61 0.28; N -3.18 0.25 -0.96; N 1.72 -2.30 -1.95"}, "highest_top": {"distance_from_the_lowest_site_Å": 4.9, "film's_bonds_changed_since_then": "none", "neighbours_Å": "N 1.85, N 1.98, Si 2.28, Si 2.31, N 2.36, N 2.40", "cell's_moment_μB": 0, "film's_strain_energy_eV": 0.74, "atoms_within_3.6_Å_of_the_guest_xyz": "N 0.69 -0.92 1.46; N -0.44 1.58 -1.11; Si -0.49 0.14 -2.22; Si 0.15 0.63 2.22; N -1.11 -1.34 -1.58; H 1.06 1.54 1.50; N -1.45 1.17 1.52; Si -1.84 1.88 -0.08; N 2.71 0.20 -0.21; N 1.20 0.04 -2.56; Si 2.46 -0.86 1.14; Si 0.06 -2.67 -1.29; Si -0.15 -2.44 1.73; Si 2.44 -0.69 -1.68; N 1.79 -2.29 -1.41; N -0.24 -3.29 0.25; Si 0.74 2.84 -1.72"}, "hops": [{"top_eV": 1.25, "neighbours_at_the_top_Å": "N 1.96, N 2.03, N 2.20, Si 2.48, Si 2.48, Si 2.48", "next_site_eV": 0.85, "neighbours_there_Å": "N 1.96, N 2.04, N 2.40", "guest_moves_Å": 4.4, "film's_largest_move_Å": 1.4}, {"top_eV": 1.84, "neighbours_at_the_top_Å": "N 1.85, N 1.98, Si 2.28, Si 2.31, N 2.36, N 2.40", "next_site_eV": 0.3, "neighbours_there_Å": "H 1.85, N 1.99, N 2.14, N 2.55", "guest_moves_Å": 7.6, "film's_largest_move_Å": 0.8, "lesser_sites_passed": 3}], "film's_bonds_changed_at_the_end": "none", "lasting_change_in_the_film_eV": 0.0}}}, "run_times": ["further relaxations at one charge, in r²SCAN at the searches' cutoff, in our DFT code, 2 runs (125 atoms): 1,093 to 1,097 s each on 8 vCPUs (AMD EPYC 9755, Intel Xeon).", "a stretch of the search for hops, in r²SCAN at the searches' cutoff, in our DFT code, 4 runs (125 atoms): 730 to 7,426 s each on 16 vCPUs (AMD EPYC, AMD EPYC 9755, Intel Xeon).", "searches for saddles and their ends with a learned potential, and not DFT, 2 runs (125 atoms): 215 to 223 s each on one shared H100.", "saddles from proposed paths, in r²SCAN at the searches' cutoff, in our DFT code (125 atoms): 3,516 s on 8 vCPUs (Intel Xeon).", "bands that could complete a lower chain, in r²SCAN at the searches' cutoff, in our DFT code, 2 runs (125 atoms): 27 to 60 s each on one H100.", "single points in r²SCAN, with the search for lower states, in our DFT code, 5 runs (124 to 125 atoms): 116 to 546 s each on 8 vCPUs (AMD EPYC, AMD EPYC 9755, Intel Xeon).", "single points in r²SCAN, then r²SCAN+rVV10, then PBEsol, with the search for lower states, in our DFT code, 5 runs (125 atoms): 71 to 171 s each on 8 vCPUs (AMD EPYC, AMD EPYC 9755, Intel Xeon).", "single points in HSE06, then DD-PBE0, with the search for lower states, in our DFT code, 5 runs (125 atoms): 89 to 180 s each on 16 vCPUs (AMD EPYC, Intel Xeon).", "relaxations of the film with the guest taken out, in r²SCAN at the searches' cutoff, in our DFT code, 2 runs (124 atoms): 131 to 889 s each on 4 vCPUs (AMD EPYC, Intel Xeon).", "single point with r²SCAN, then the RPA, in our DFT code, 3 runs (125 atoms): 39 to 40 s each on one H100."]}